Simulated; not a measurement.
{"material": "amorphous Sn₅₉Al₂₅Ga₁₆ oxide", "nominal_atomic_percent": {"Al": 8.94, "Ga": 5.72, "O": 64.22, "Sn": 21.11}, "how_its_cells_were_made": "The learned potential PET-MAD-S 1.6 cooled 6 melts of about 100 atoms (starting temperature 3200 to 4000 K) at 71 to 87 K/ps, with its pressure corrected to DFT's, to 45% of their starting temperature, and then to 300 K in a few ps. VASP, in r²SCAN+rVV10 without spin, then relaxed each glass's atoms and volume at 0 K. Springs kept the hot anions from pairing. So fast a quench leaves more disorder than a real glass has, and the composition may really crystallise or unmix.", "cell": "Number 1 of 6. One cell's values scatter about the glass's.", "atoms_in_the_cell": {"Al": 9, "Ga": 5, "O": 63, "Sn": 21}, "structure": {"method": "A learned potential's quench, last relaxed in r²SCAN+rVV10 by our DFT code.", "cubic_cell_side_angstrom": 10.645, "positions_angstrom": {"Al": [[7.67, 5.11, 3.49], [2.01, 2.39, 8.92], [6.03, 10.23, 5.06], [0.09, 0.89, 0.41], [0.92, 4.02, 0.89], [4.26, 1.23, 6.9], [2.04, 9.73, 2.12], [1.35, 3.68, 4.01], [1.25, 4.47, 7.16]], "Ga": [[8.52, 7.99, 8.44], [9.05, 3.38, 0.11], [7.26, 1.83, 2.86], [6.1, 6.58, 8.65], [9.48, 3.16, 7.37]], "O": [[2.37, 8.87, 0.51], [4.88, 8.02, 8.2], [6.81, 0.84, 9.06], [3.52, 0.16, 1.66], [2.13, 3.62, 10.31], [8.53, 5.74, 2.06], [2.23, 9.09, 8.36], [6.59, 0.54, 1.46], [9.69, 7.62, 0.62], [7.56, 2.91, 1.05], [10.51, 2.51, 0.96], [9.05, 6.14, 8.69], [10.19, 4.8, 10.64], [6.66, 1.17, 4.6], [3.61, 6.37, 6.15], [5.33, 4.18, 4.85], [1.53, 1.02, 10.1], [6.16, 5.54, 2.68], [0.64, 4.53, 2.58], [7.19, 7.06, 7.26], [5.32, 2.65, 7.0], [7.94, 9.63, 7.68], [1.25, 6.26, 0.84], [5.28, 2.44, 2.61], [4.93, 7.76, 1.37], [9.67, 8.36, 2.99], [2.8, 3.08, 3.12], [7.72, 4.16, 6.94], [3.3, 6.54, 9.78], [0.39, 6.57, 4.23], [7.09, 8.94, 4.8], [10.34, 8.43, 8.88], [3.31, 5.91, 3.29], [8.53, 1.72, 6.63], [0.22, 2.45, 4.49], [2.34, 8.16, 2.89], [2.89, 3.83, 7.94], [7.21, 8.65, 1.77], [7.79, 3.4, 3.92], [4.97, 5.2, 8.11], [10.23, 4.63, 6.46], [4.88, 10.14, 10.18], [3.52, 1.56, 5.39], [8.86, 2.61, 9.11], [9.67, 7.73, 6.51], [3.97, 5.05, 1.1], [10.2, 9.9, 5.24], [7.08, 8.19, 9.7], [4.88, 10.12, 3.7], [5.33, 10.44, 6.73], [8.27, 6.25, 4.7], [6.33, 5.63, 10.25], [0.62, 2.98, 7.97], [1.87, 0.18, 3.58], [9.23, 0.13, 10.47], [4.65, 2.75, 10.06], [8.83, 0.55, 2.81], [0.36, 10.32, 1.66], [3.21, 1.1, 8.31], [10.63, 0.31, 7.84], [1.31, 6.08, 8.09], [2.08, 4.39, 5.52], [1.93, 8.24, 6.12]], "Sn": [[8.77, 0.66, 8.41], [4.14, 4.35, 6.43], [6.92, 2.79, 5.74], [0.06, 6.59, 9.73], [6.05, 9.62, 8.53], [3.1, 6.96, 1.26], [6.81, 6.75, 1.13], [3.02, 7.31, 7.87], [9.04, 9.46, 1.41], [3.67, 1.25, 3.47], [10.4, 6.47, 2.33], [6.2, 1.85, 0.01], [2.28, 6.98, 4.61], [0.46, 9.2, 7.11], [4.51, 4.32, 2.92], [2.91, 10.26, 9.79], [10.58, 0.66, 3.88], [8.89, 8.33, 4.79], [3.93, 4.58, 9.79], [8.69, 5.86, 6.64], [5.3, 9.69, 1.71]]}}, "density": {"method": "The volume that VASP's r²SCAN+rVV10 gave after the learned potential's quench.", "known_error": "It was 4% from the measured density (root mean square) in 45 oxide glasses and dense films.", "g_per_cm3": 5.63}, "thermal_conductivity": {"method": "Calculated by the harmonic theory of Allen and Feldman, in r²SCAN+rVV10 without spin, by our plane-wave PAW DFT code. That relaxed the cell's atoms again at its volume, to 0.003 eV/Å, and found its force constants by perturbation theory, at 500 eV and Γ. They were interpolated to 4×4×4 wavevectors, with the long-ranged forces of the Born charges. A mode's diffusivity sums its couplings to the others by the heat flux, and we gave that sum's delta function a Gaussian's standard deviation of 1.2 meV, which is four spacings of the lower half of the modes. The modes have Bose–Einstein statistics, and the structure is frozen at every temperature. Anharmonicity, the long free paths of sound waves, any electrons' heat and a film's interfaces are left out.", "known_error": "It usually reads low, and it failed its check on films. For about 55 bulk oxide glasses at room temperature, it gave a median 0.8 of the measured value, and 0.65 to 1.1 for eight in ten. About a quarter of those were measured as diffusivities, which we multiplied by our own heat capacities. For 19 oxide and nitride films the median was 0.8 too, but that range was 0.5 to 1.6, and it predicted the changes between one laboratory's films no better than assuming none. In–Zn and In–Ga–Zn oxides read 0.45 to 0.75, and no oxide of Hf or Zr could be checked. Other temperatures are nearly unchecked, and the cold values can be much lower still, as Si₃N₄'s was at 100 K.", "at_300_k_w_per_m_k": 0.819, "along_x_y_and_z_at_300_k_w_per_m_k": [0.832, 0.82, 0.806], "by_temperature_w_per_m_k": {"100 K": 0.411, "150 K": 0.567, "200 K": 0.679, "250 K": 0.761, "300 K": 0.819, "400 K": 0.894, "500 K": 0.935, "600 K": 0.961}}, "dielectric_response": {"method": "Perturbation theory in r²SCAN+rVV10 by our DFT code, on a shifted 2×2×2 mesh, with the ions' part from the harmonic modes at Γ. One soft mode can dominate that part in a cell.", "known_error": "These weren't themselves checked against measurements. In 356 oxide cells both constants were a median 2% above those of a method in VASP, whose static constant erred by about 25% against measured oxides. That one was 1.6 to 1.8 times too high for five of nine films with much La or Zr, and only 0.4 to 0.6 of the four highest measured constants, those of Nb₂O₅, SrTa₂O₆, LaLuO₃ and a bismuth borate.", "electronic_dielectric_constant": 3.79, "static_dielectric_constant": 12.6, "mean_born_charges_e": {"Al": 2.88, "Ga": 3.01, "O": -2.0, "Sn": 4.06}}, "run_times": ["r²SCAN+rVV10 relaxation, perturbation theory with a field and Allen–Feldman sums in our DFT code (98 atoms): 517 s on 16 vCPUs (AMD EPYC)."]}